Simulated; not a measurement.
{"title": "HBr turning NH₂ into NH₃, on bare β-Si₃N₄(0001) (after 2 HBr)", "sort": "an anion's removal by an acid", "process": "chemical etching, by neutral molecules or atoms in a vacuum, with no ions, light or solvent", "equation": "*Si + *NH₂ + HBr(g) → *Si–Br + NH₃(g)", "notation": "A star marks an atom that is bound to the rest of the solid, a dot a dangling bond, and (g) one molecule or atom in the gas. A cation is written with every halogen that touches it, shared ones included, and without its other anions, so that isn't its valence.", "surface": "bare β-Si₃N₄(0001). The surface had already been through *Si + *N + HBr(g) → *Si–Br + *N–H. Then came *Si + *NH + HBr(g) → *Si–Br + *NH–H. Each earlier step gave the lowest such product that a search found, whatever its barrier.", "molecules": ["HBr, hydrogen bromide"], "series": [{"series": "A molecule parts over two of the surface's atoms (the etchant: HBr; the proton's relay: none; the earlier steps: 2 × HBr on one anion; the atoms to which its halves are drawn: a cation and NH₂)", "what_changes": "the surface and its site", "here": "bare β-Si₃N₄(0001); Si and NH₂"}, {"series": "A molecule parts over two of the surface's atoms (the etchant: HX; the proton's relay: none; the surface: bare β-Si₃N₄(0001); the earlier steps: 2 × HX on one N; the atoms to which its halves are drawn: Si and NH₂)", "what_changes": "the halogen X", "here": "Br"}], "method": {"slab": "The slab was cut from the bulk crystal, with five atomic planes. Its lowest layers are held at the bulk's places, and their cut bonds are capped with H. Its top was annealed with the learned potential PET-MAD-S 1.6, and r²SCAN+rVV10 then chose among several forms. For this record DFT relaxed all but the 60 held atoms of the slab's 127 (Si₄₅N₆₀H₂₀Br₂), in a periodic cell of 13.16 by 13.16 Å at 120° (1.50 nm²) that is 25 Å high. The cell's sides and the held atoms' places were set beforehand, with our DFT code, another plane-wave PAW code.", "dft": "Plane-wave PAW DFT in VASP 6.6.1, with a cutoff of 500 eV, the Γ point alone, Gaussian smearing of 0.01 eV and a dipole correction. Each gas is one molecule in a box, at the same cutoff. The PAW datasets are VASP's Br_GW, H_GW, N_GW_new and Si, whose projectors are applied in real space on slabs. Structures were converged on r²SCAN+rVV10's own forces, to 0.03 eV/Å unless a doubt says otherwise, by our optimiser, in which a learned potential only chooses the next point. Each energy is then a single point from a fresh start, with its total moment held at a whole number. Where a closed shell on a slab had orbitals that polarise easily, or a narrow gap, a start with opposed moments was tried too, and a triplet if that won, if the gap was narrow or, in r²SCAN+rVV10, if one atom had filled and empty levels close together. A molecule with a small gap was tried at other total moments. Other methods began from r²SCAN+rVV10's moments, and on a slab kept an open shell's total. The lowest state is given, and that search can miss a lower one. The values in HSE06-D3(BJ), rev-vdW-DF2 and RPBE are such single points on r²SCAN+rVV10's structures, and not those methods' own minima or saddles. RPBE has no dispersion term, so can put a state that dispersion binds, as it does a large adsorbed molecule, far too high. The values on a finer k-mesh are single points on the same structures. Short launches in RPBE start each run, seed its spins, and print the charges of r²SCAN+rVV10's orbitals, which they then hold still. Their energies and forces, of which VASP can warn, aren't used. HSE06's exact exchange is on VASP's coarser grid (PRECFOCK = Fast), which by an estimate puts about 1% of such cases off by 0.02 to 0.05 eV, or over 10% of a small value.", "search": "Paths were searched with the potential PET-MAD (PET-MAD-S 1.6, learned from r²SCAN without spin), with D3(BJ) added. From 3 choices of reacting atoms it relaxed 112 poses with the bonds half made, tried to climb from 16 of them to saddles, and drove the bonds from 10 other starts, and found 8 paths, repeats included. The choices were of these sorts: over two bonded atoms; over two atoms that aren't bonded. One of the lowest paths was then tried in DFT. Each saddle has a negative curvature in DFT, and was followed down on both sides. A lower path, or another reaction altogether, may exist. Any barrier between the gas and the path's start wasn't searched for in DFT. Beside those counts, a second search from 31 new starts, with another learned potential, offered DFT no further path.", "zero_point_terms": "They are harmonic, from the vibrations of 16 atoms at and around the reacting bonds, with all the others held. DFT's are from central differences of 0.03 Å, which soften the turning of an X–H, so that a free H₂'s or HF's reads up to about 200i cm⁻¹. "}, "known_errors": ["This sort of step hasn't been checked against measurements. Where 17 saddles from the same search were set against experiments, mostly for small molecules on silicon and metals, r²SCAN+rVV10's energy from the gas was off by 0.38 eV on average (70% of their mean size), and too low in 16. These checks, and any counts of repeated searches, are from calculations in our DFT code, another code. The quickest 26 of 28 steps that were searched afresh in both codes had the same sort of outcome, though in one a search found only a part of the path. Their r²SCAN+rVV10 barriers and other energies differed by a mean 0.018 eV (under 2%), and by at most 0.05 eV but for two reaction energies (0.13 and 0.28 eV), whose searches probably found different products. The other 2 weren't compared.", "In a random 44 steps with a whole barrier, a harder search from another seed moved that by a mean 0.04 eV (3%), and lowered no highest saddle by over 0.05 eV, but in two it found only a barrier 0.3 or 0.5 eV (5 or 48%) higher. Of eight with a partial or stray path, it lowered one by 1.05 eV (75% of those barriers' mean). Of 11 with no barrier, it gave a saddle in one. ", "Energies are electronic ones, extrapolated to no smearing, with no zero-point, thermal or entropy terms and no spin–orbit coupling. They hold for this slab and coverage, and the slab's size wasn't varied for this case.", "A surface that earlier steps prepared may not be in its lowest form. "], "doubts": ["This is the cleaved face, whose threefold Si and twofold N atoms have states in the gap. The crystal's own narrow channels run straight through the slab, to its held back.", "Some of these results are doubtful; see the notes after them."], "reacting_bonds": {"mechanism_searched": "The molecule's Br goes to Si. Its H goes to NH₂, which leaves as NH₃.", "site_and_mechanism": "over two atoms that aren't bonded", "bonds_to_form": ["Si92–Br128", "N97–H129"], "bonds_to_break": ["Br128–H129"], "bonds_free_to_break_or_stay": ["N97–Si70", "N97–Si86"]}, "outcome": "One saddle was found on the path. The step's largest rise is from the path's end to the products apart. Once what leaves is taken away, Br126 moves by 1.9 Å and bonds to Si70. No path with both motions was calculated, and one may rise higher.", "values": [{"quantity": "barrier", "definition": "The energy of the saddle less that of the path's start.", "eV": {"r²SCAN+rVV10": 0.66, "HSE06-D3(BJ)": 0.69, "rev-vdW-DF2": 0.66, "RPBE": 0.68, "r²SCAN+rVV10 on a finer k-mesh": 0.66}, "agreement": "The slab's 3 methods with dispersion span 0.03 eV, or 5% of r²SCAN+rVV10's value.", "zero_point_term_to_add_eV": {"r²SCAN+rVV10": -0.04}}, {"quantity": "saddle's energy from the gas", "definition": "The energy of the saddle less that of the reactants apart. It's negative where the saddle lies below the gas's level.", "eV": {"r²SCAN+rVV10": -0.2, "HSE06-D3(BJ)": -0.26, "rev-vdW-DF2": -0.17, "RPBE": 0.46, "r²SCAN+rVV10 on a finer k-mesh": -0.2}, "agreement": "The slab's 3 methods with dispersion agree on the sign, and span 0.09 eV, or 45% of r²SCAN+rVV10's value. RPBE, without dispersion, has the opposite sign to r²SCAN+rVV10.", "zero_point_term_to_add_eV": {"r²SCAN+rVV10": 0.03}}, {"quantity": "reverse barrier", "definition": "The energy of the saddle less that of the path's end.", "eV": {"r²SCAN+rVV10": 1.97, "HSE06-D3(BJ)": 2.1, "rev-vdW-DF2": 1.89, "RPBE": 1.92, "r²SCAN+rVV10 on a finer k-mesh": 1.97}, "agreement": "The slab's 3 methods with dispersion span 0.21 eV, or 11% of r²SCAN+rVV10's value.", "zero_point_term_to_add_eV": {"r²SCAN+rVV10": -0.18}}, {"quantity": "largest rise", "definition": "Each method's own largest rise from one state to a later one, between the reactants and the products, among the states that it calculated. In r²SCAN+rVV10 it's from the path's end to the products apart. In r²SCAN+rVV10 its surface after the step lies 0.20 eV above the lowest product found, so a better way to the gas may need up to that much less.", "eV": {"r²SCAN+rVV10": 2.08, "HSE06-D3(BJ)": 2.11, "rev-vdW-DF2": 1.79, "RPBE": 1.19, "r²SCAN+rVV10 on a finer k-mesh": 2.08}, "agreement": "The slab's 3 methods with dispersion span 0.32 eV, or 15% of r²SCAN+rVV10's value.", "zero_point_term_to_add_eV": {"r²SCAN+rVV10": -0.16}}, {"quantity": "adsorption energy", "definition": "The energy of the path's start less that of the reactants apart. It's negative where the gas binds, before it reacts. Only places near the reacting sites were searched.", "eV": {"r²SCAN+rVV10": -0.86, "HSE06-D3(BJ)": -0.95, "rev-vdW-DF2": -0.83, "RPBE": -0.22, "r²SCAN+rVV10 on a finer k-mesh": -0.86}, "agreement": "The slab's 3 methods with dispersion agree on the sign, and span 0.12 eV, or 14% of r²SCAN+rVV10's value. RPBE, without dispersion, has the same sign as r²SCAN+rVV10.", "zero_point_term_to_add_eV": {"r²SCAN+rVV10": 0.07}}, {"quantity": "reaction energy", "definition": "The energy of the products apart less that of the reactants apart. It's negative where the step releases energy. The surface after was relaxed from this path's end, and may not be in its lowest form.", "eV": {"r²SCAN+rVV10": -0.08, "HSE06-D3(BJ)": -0.26, "rev-vdW-DF2": -0.27, "RPBE": -0.28, "r²SCAN+rVV10 on a finer k-mesh": -0.09}, "agreement": "The slab's 3 methods with dispersion agree on the sign, and span 0.19 eV. RPBE, without dispersion, has the same sign as r²SCAN+rVV10.", "zero_point_term_to_add_eV": {"r²SCAN+rVV10": 0.05}}, {"quantity": "reaction energy to the lowest product found", "definition": "The same equation's energy, to the lowest product found, which another step's search on this surface had reached, and DFT relaxed again here. No path to that product was calculated. This case's series take this value. In it Si70 is bonded to N73, N84 and N55; Si86 is bonded to N95, N80, N101 and Br124; Si89 is bonded to N83, N101, N95 and Br128; Br128 is bonded to Si89. The lowest product also has Si86–N101 formed, which its energy includes.", "eV": {"r²SCAN+rVV10": -0.28, "HSE06-D3(BJ)": -0.39, "rev-vdW-DF2": -0.35, "RPBE": -0.52, "r²SCAN+rVV10 on a finer k-mesh": -0.28}, "agreement": "The slab's 3 methods with dispersion agree on the sign, and span 0.11 eV, or 39% of r²SCAN+rVV10's value. RPBE, without dispersion, has the same sign as r²SCAN+rVV10."}, {"quantity": "reaction energy before anything leaves", "definition": "The energy of the path's end less that of the reactants apart.", "eV": {"r²SCAN+rVV10": -2.17, "HSE06-D3(BJ)": -2.37, "rev-vdW-DF2": -2.07, "RPBE": -1.46, "r²SCAN+rVV10 on a finer k-mesh": -2.17}, "agreement": "The slab's 3 methods with dispersion agree on the sign, and span 0.30 eV, or 14% of r²SCAN+rVV10's value. RPBE, without dispersion, has the same sign as r²SCAN+rVV10.", "zero_point_term_to_add_eV": {"r²SCAN+rVV10": 0.21}}, {"quantity": "desorption energy of what leaves", "definition": "The energy of the products apart less that of the path's end. It includes the surface's relaxation afterwards, and no barrier to it was searched for. In r²SCAN+rVV10 its surface after the step lies 0.20 eV above the lowest product found, so a better way to the gas may need up to that much less.", "eV": {"r²SCAN+rVV10": 2.08, "HSE06-D3(BJ)": 2.11, "rev-vdW-DF2": 1.79, "RPBE": 1.19, "r²SCAN+rVV10 on a finer k-mesh": 2.08}, "agreement": "The slab's 3 methods with dispersion agree on the sign, and span 0.32 eV, or 15% of r²SCAN+rVV10's value. RPBE, without dispersion, has the same sign as r²SCAN+rVV10.", "zero_point_term_to_add_eV": {"r²SCAN+rVV10": -0.16}}], "rate_constants": {"about": "log₁₀ of rates in s⁻¹ over one saddle at one site, by harmonic transition-state theory. Each takes its method's energies, and r²SCAN+rVV10's quantum vibrations of the atoms that the zero-point terms cover, with those under 50 cm⁻¹ raised to that. The spread is that of the methods with dispersion. It isn't the whole error, since tunnelling, other paths, anharmonic motion and the other atoms' entropy are left out. None is given where a barrier is too low for the theory, or from a molecule that the method binds by under 3kT. They haven't been checked against measurements, and aren't rates of growth or etching.", "tables": [{"of": "From the gas over the saddle. It's for a free site and an ideal gas at 1 Torr, and holds while adsorbed molecules mostly desorb again. None is given where they would mostly fill the site. The products lie above this saddle, so the whole step can be far slower. ", "rates": [{"celsius": 250, "log10_per_second": {"r²SCAN+rVV10": 4.3, "HSE06-D3(BJ)": null, "rev-vdW-DF2": 4.0, "RPBE": -2.1}}, {"celsius": 600, "log10_per_second": {"r²SCAN+rVV10": 3.8, "HSE06-D3(BJ)": 4.2, "rev-vdW-DF2": 3.6, "RPBE": 0.0}, "spread_in_decades": 0.6}]}, {"of": "From the path's start over the saddle. The molecule can desorb instead, so this doesn't rank gases by how readily they react. The products lie above this saddle, so the whole step can be far slower. ", "rates": [{"celsius": 25, "log10_per_second": {"r²SCAN+rVV10": 2.1, "HSE06-D3(BJ)": 1.8, "rev-vdW-DF2": 2.3, "RPBE": 1.8}, "spread_in_decades": 0.5}, {"celsius": 250, "log10_per_second": {"r²SCAN+rVV10": 6.8, "HSE06-D3(BJ)": 6.6, "rev-vdW-DF2": 6.9, "RPBE": 6.6}, "spread_in_decades": 0.3}, {"celsius": 600, "log10_per_second": {"r²SCAN+rVV10": 9.3, "HSE06-D3(BJ)": 9.2, "rev-vdW-DF2": 9.4, "RPBE": null}, "spread_in_decades": 0.2}]}, {"of": "Backwards from the path's end over the saddle. The molecule can desorb instead, so this doesn't rank gases by how readily they react. ", "rates": [{"celsius": 25, "log10_per_second": {"r²SCAN+rVV10": -17.3, "HSE06-D3(BJ)": -19.6, "rev-vdW-DF2": -16.1, "RPBE": -16.5}, "spread_in_decades": 3.5}, {"celsius": 250, "log10_per_second": {"r²SCAN+rVV10": -4.0, "HSE06-D3(BJ)": -5.3, "rev-vdW-DF2": -3.3, "RPBE": -3.6}, "spread_in_decades": 2.0}, {"celsius": 600, "log10_per_second": {"r²SCAN+rVV10": 3.1, "HSE06-D3(BJ)": 2.3, "rev-vdW-DF2": 3.6, "RPBE": 3.4}, "spread_in_decades": 1.3}]}]}, "states": {"about": "All of these are r²SCAN+rVV10's, unless a key names another method. An atom's number is its place in the cell, and a bonded neighbour is any atom within about 1.3 times the sum of the covalent radii, which at a saddle can be a mere contact. Energies count from the surface before the step, with any arriving gas far away. An imaginary wavenumber is from DFT's curvature along a direction that the optimiser's model gave, so its size is roughly a lower limit. Stiff vibrations are the harmonic ones above 1300 cm⁻¹, of the atoms around the reacting bonds alone. A slab's gap and edges are those of the whole thin slab at its k-points, surface states and underside included, so they aren't the material's own. Where a molecule has no bound empty level, its LUMO is a state of its box. The dipole is the whole cell's, and is positive where its positive end is on top. Bader's charges are from VASP's smooth valence density, in basins that critic2 found, and in tests lay up to 0.23 e from those of our DFT code (about 6% of Si's, and 10% of H's). ", "in_order": [{"state": "the surface before the step", "is": "a minimum", "lengths_Å": {"N97–Si70": 1.85, "N97–Si86": 1.84}, "stiff_vibrations_per_cm": [1539, 3036, 3393], "bonded_neighbours_Å": {"Si70": "N73 1.70, N84 1.71, N55 1.73, N97 1.85", "Si86": "N80 1.71, N95 1.75, N97 1.84, Br124 2.18", "Si92": "N105 1.59, N77 1.70, N95 1.71", "N97": "H125 1.02, H127 1.04, Si86 1.84, Si70 1.85"}, "bader_charges_e": {"Si70": 3.08, "Si86": 2.96, "Si92": 2.91, "N97": -1.76}, "gap_eV": {"r²SCAN+rVV10": 2.59, "HSE06-D3(BJ)": 3.49}, "band_edges_from_the_vacuum_eV": {"r²SCAN+rVV10": {"highest_filled": -6.04, "lowest_empty": -3.45}, "HSE06-D3(BJ)": {"highest_filled": -6.59, "lowest_empty": -3.1}}, "dipole_e_Å": -1.13}, {"state": "the arriving gas", "is": "a molecule of HBr", "lengths_Å": {"Br128–H129": 1.42}, "stiff_vibrations_per_cm": [2650], "bonded_neighbours_Å": {"Br128": "H129 1.42", "H129": "Br128 1.42"}, "bader_charges_e": {"Br128": -0.13, "H129": 0.13}, "homo_lumo_gap_eV": {"r²SCAN+rVV10": 6.77, "HSE06-D3(BJ)": 7.31}}, {"state": "the path's start", "is": "a minimum", "energy_eV": -0.86, "lengths_Å": {"Si92–Br128": 2.57, "N97–H129": 3.72, "Br128–H129": 1.45, "N97–Si70": 1.84, "N97–Si86": 1.84}, "stiff_vibrations_per_cm": [1532, 2443, 3157, 3351], "bonded_neighbours_Å": {"Si70": "N73 1.70, N84 1.71, N55 1.73, N97 1.84", "Si86": "N80 1.71, N95 1.74, N97 1.84, Br124 2.19", "Si92": "N105 1.60, N77 1.72, N95 1.74, Br128 2.57", "N97": "H125 1.03, H127 1.04, Si86 1.84, Si70 1.84", "Br128": "H129 1.45, Si92 2.57", "H129": "Br128 1.45"}, "bader_charges_e": {"Si70": 3.08, "Si86": 2.96, "Si92": 2.93, "N97": -1.79, "Br128": -0.07, "H129": 0.13, "sum over the atoms from the gas": 0.06}, "gap_eV": {"r²SCAN+rVV10": 2.59, "HSE06-D3(BJ)": 3.48}, "dipole_e_Å": -0.74}, {"state": "the saddle", "is": "a saddle", "energy_eV": -0.2, "lengths_Å": {"Si92–Br128": 2.46, "N97–H129": 2.04, "Br128–H129": 1.46, "N97–Si70": 1.75, "N97–Si86": 2.74}, "angles_deg": {"H129–Br128–Si92": 82, "Br128–H129–N97": 141, "Si70–N97–H129": 136, "Si86–N97–H129": 79}, "imaginary_wavenumber_per_cm": 424, "stiff_vibrations_per_cm": [1545, 2219, 3308, 3426], "bonded_neighbours_Å": {"Si70": "N73 1.71, N84 1.73, N55 1.75, N97 1.75", "Si86": "N80 1.73, N95 1.75, N101 1.83, Br124 2.20", "Si92": "N105 1.61, N77 1.72, N95 1.74, Br128 2.46", "N97": "H127 1.02, H125 1.03, Si70 1.75", "Br128": "H129 1.46, Si92 2.46", "H129": "Br128 1.46"}, "bader_charges_e": {"Si70": 3.09, "Si86": 2.94, "Si92": 2.96, "N97": -1.65, "Br128": -0.2, "H129": 0.25}, "gap_eV": {"r²SCAN+rVV10": 1.54, "HSE06-D3(BJ)": 2.4}, "dipole_e_Å": -0.88, "other_bonds_since_the_reactants": "Si86–N101 formed"}, {"state": "the path's end", "is": "a minimum", "energy_eV": -2.17, "lengths_Å": {"Si92–Br128": 2.19, "N97–H129": 1.03, "Br128–H129": 3.19, "N97–Si70": 1.81, "N97–Si86": 3.01}, "stiff_vibrations_per_cm": [1392, 1558, 1645, 3223, 3253, 3380], "bonded_neighbours_Å": {"Si70": "N73 1.69, N84 1.70, N55 1.73, N97 1.81", "Si86": "N95 1.71, N101 1.72, N80 1.76, Br124 2.20", "Si92": "N105 1.70, N95 1.73, N77 1.74, Br128 2.19", "N97": "H127 1.03, H129 1.03, H125 1.03, Si70 1.81", "Br128": "Si92 2.19", "H129": "N97 1.03"}, "bader_charges_e": {"Si70": 3.09, "Si86": 2.96, "Si92": 2.97, "N97": -1.57, "Br128": -0.68, "H129": 0.52}, "gap_eV": {"r²SCAN+rVV10": 2.73, "HSE06-D3(BJ)": 3.63}, "dipole_e_Å": -1.17, "other_bonds_since_the_reactants": "Si86–N101 and Si89–N105 formed"}, {"state": "the surface after the step", "is": "a minimum", "lengths_Å": {"Si92–Br128": 2.19}, "bonded_neighbours_Å": {"Si70": "N73 1.67, N84 1.68, N55 1.73, Br126 2.50", "Si86": "N95 1.69, N101 1.74, N80 1.76, Br124 2.20", "Si92": "N95 1.70, N105 1.72, N77 1.74, Br128 2.19", "Br128": "Si92 2.19"}, "bader_charges_e": {"Si70": 2.93, "Si86": 2.97, "Si92": 2.98, "Br128": -0.69}, "gap_eV": {"r²SCAN+rVV10": 2.81, "HSE06-D3(BJ)": 3.72}, "band_edges_from_the_vacuum_eV": {"r²SCAN+rVV10": {"highest_filled": -6.3, "lowest_empty": -3.49}, "HSE06-D3(BJ)": {"highest_filled": -6.86, "lowest_empty": -3.14}}, "dipole_e_Å": -1.2, "other_bonds_since_the_reactants": "Si70–Br126, Si86–N101 and Si89–N105 formed"}, {"state": "the leaving gas", "is": "a molecule of NH₃", "lengths_Å": {"N97–H129": 1.01}, "stiff_vibrations_per_cm": [1665, 1666, 3454, 3576, 3578], "bonded_neighbours_Å": {"N97": "H127 1.01, H125 1.01, H129 1.01", "H129": "N97 1.01"}, "bader_charges_e": {"N97": -1.25, "H129": 0.41}, "homo_lumo_gap_eV": {"r²SCAN+rVV10": 6.21, "HSE06-D3(BJ)": 6.75}}]}, "structures": {"about": "Positions in Å of the reacting groups and the atoms that hold them, with the vacuum along +z. The minima and saddles are r²SCAN+rVV10's. The slab is periodic in its plane, so two bonded atoms may be printed a cell apart.", "the path's start": "N55 -0.22 9.97 10.11; Si70 -1.23 10.01 11.51; N73 -2.20 11.41 11.64; N77 0.22 12.71 11.57; N80 1.96 8.98 11.60; N84 -2.20 8.61 11.61; Si86 1.69 9.84 13.06; Si92 1.32 12.94 12.87; N95 2.21 11.49 13.20; N97 -0.15 9.99 13.00; N101 4.52 10.00 12.99; N105 2.16 14.30 13.03; Br124 1.95 8.91 15.03; H125 -0.47 10.76 13.60; H127 -0.47 9.18 13.56; Br128 -0.21 12.89 14.93; H129 0.86 12.32 15.73", "the saddle": "N55 -0.22 9.95 10.12; Si70 -1.22 10.00 11.56; N73 -2.20 11.40 11.62; N77 0.23 12.72 11.59; N80 2.03 8.98 11.61; N84 -2.25 8.62 11.60; Si86 2.50 9.79 13.07; Si92 1.30 12.90 12.92; N95 2.32 11.52 13.21; N97 -0.24 9.92 13.01; N101 4.29 10.03 12.88; N105 2.19 14.24 13.02; Br124 2.11 8.90 15.05; H125 -0.94 9.99 13.76; H127 0.09 8.96 13.12; Br128 0.06 12.53 15.02; H129 0.17 11.14 14.60", "the path's end": "N55 -0.22 9.97 10.13; Si70 -1.30 10.00 11.49; N73 -2.23 11.41 11.59; N77 0.18 12.84 11.62; N80 1.98 8.96 11.65; N84 -2.26 8.60 11.61; Si86 2.60 9.76 13.08; Si92 1.14 12.84 13.07; N95 2.00 11.36 13.23; N97 -0.40 9.93 13.06; N101 4.20 10.30 12.80; N105 2.59 13.70 12.82; Br124 2.17 8.79 15.01; H125 -1.07 10.10 13.83; H127 0.00 9.00 13.24; Br128 0.12 13.20 14.98; H129 0.37 10.60 13.15"}, "notes_on_the_results": {"doubts": ["In the surface after the step Br126 bridges Si70 and Si90, which the equation doesn't show."]}, "run_times": ["search for the lowest product with the learned potential PET-MAD and D3(BJ), 2 runs (125 to 127 atoms): 395 to 498 s each on 16 vCPUs (AMD EPYC).", "r²SCAN+rVV10 relaxation in VASP, with the learned potential PET-MAD choosing the steps, 2 runs (123 to 125 atoms): 461 to 950 s each on 16 vCPUs (AMD EPYC).", "r²SCAN+rVV10 single point in VASP, after a rough start in RPBE, 19 runs (123 to 129 atoms): 222 to 3,672 s each on 32 vCPUs (AMD EPYC, Intel Xeon).", "r²SCAN+rVV10 relaxation of a molecule in VASP, with the learned potential PET-MAD choosing the steps, 3 runs (2 to 4 atoms): 60 to 79 s each on 8 vCPUs (AMD EPYC, Intel Xeon).", "r²SCAN+rVV10 single point of a molecule in VASP, after a rough start in RPBE, 5 runs (2 to 4 atoms): 35 to 99 s each on 8 vCPUs (AMD EPYC, Intel Xeon).", "r²SCAN+rVV10 relaxation in VASP, with the learned potential PET-MAD choosing the steps, 8 runs (125 to 129 atoms): 255 to 910 s each on 32 vCPUs (AMD EPYC, Intel Xeon).", "relaxations with the learned potential PET-MAD and D3(BJ) (127 atoms): 411 s on 8 vCPUs (AMD EPYC).", "search for the step's paths with the learned potential PET-MAD and D3(BJ) (129 atoms): 4,778 s on 16 vCPUs (AMD EPYC).", "starts for a second search with the learned potential PET-MAD and D3(BJ) (129 atoms): 561 s on 8 vCPUs (AMD EPYC).", "searches for saddles and their ends with a learned potential, and not DFT (129 atoms): 293 s on one shared H100.", "r²SCAN+rVV10 search for saddles and their ends in VASP, with the learned potential PET-MAD choosing the steps (129 atoms): 2,942 s on 32 vCPUs (Intel Xeon).", "rev-vdW-DF2 single point in VASP, after a rough start in RPBE, 6 runs (125 to 129 atoms): 133 to 319 s each on 16 vCPUs (AMD EPYC).", "RPBE single point in VASP, after a rough start in RPBE, 6 runs (125 to 129 atoms): 118 to 228 s each on 16 vCPUs (AMD EPYC, Intel Xeon).", "HSE06-D3(BJ) single point in VASP, after a rough start in RPBE, 6 runs (125 to 129 atoms): 377 to 689 s each on 32 vCPUs (AMD EPYC).", "rev-vdW-DF2 single point of a molecule in VASP, after a rough start in RPBE, 2 runs (2 to 4 atoms): 29 to 32 s each on 8 vCPUs (AMD EPYC).", "RPBE single point of a molecule in VASP, after a rough start in RPBE, 2 runs (2 to 4 atoms): 15 to 16 s each on 8 vCPUs (AMD EPYC).", "HSE06-D3(BJ) single point of a molecule in VASP, after a rough start in RPBE, 2 runs (2 to 4 atoms): 23 s each on 8 vCPUs (AMD EPYC).", "r²SCAN+rVV10 force constants by finite differences in VASP, 5 runs (125 to 129 atoms): 4,745 to 10,227 s each on 32 vCPUs (AMD EPYC, Intel Xeon).", "r²SCAN+rVV10 force constants by finite differences in VASP, 2 runs (2 to 4 atoms): 238 to 476 s each on 8 vCPUs (AMD EPYC)."]}